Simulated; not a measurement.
{"formula": "Y5Si4", "space_group": "Pnma", "property": "dilute substitutional solute", "of": {"solute": "Ca"}, "method": {"name": "r²SCAN supercell, relaxed in a fixed cell and corrected for its strain", "program": "dft", "known_error": "In pure non-magnetic metals, plain r²SCAN missed 22 measured heats of solution by 0.13 eV on average and up to 0.5, 32 changes of volume by 0.6 Å³ and up to 3.8, with transition metals' the worst, and 18 bindings with a vacancy by 0.07 eV and up to 0.2, and all three heats at saturation were 0.3 to 0.7 eV too high; no compound was checked; no magnet was checked in this functional."}, "notes": ["An element's sites are numbered in the order in which the structure lists them."], "caution": "The crystal's structure or ground state is in some doubt; see the notes after the results.", "structure": {"cell": {"a": 7.468, "b": 14.657, "c": 7.683}, "sites": [["Y", "4c", 0.1411, 0.25, 0.0099], ["Y", "8d", 0.0333, 0.598, 0.6835], ["Y", "8d", 0.1862, 0.622, 0.1788], ["Si", "4c", 0.0173, 0.25, 0.6012], ["Si", "4c", 0.2561, 0.25, 0.375], ["Si", "8d", 0.1406, 0.0416, 0.9743]], "relaxed_in": "r²SCAN", "starting_structure": "a calculated one from the Materials Project"}, "values": {"replaces": "Y", "site": ["Y", "4c", 0.1411, 0.25, 0.0099], "heat_of_solution_from_its_element_eV": -0.12, "chemical_potential_of_the_replaced_atom_for_that_heat_from_its_element_eV": -0.44, "heat_of_solution_at_saturation_eV": 0.02, "change_of_volume_Å3_per_solute_atom": 0.8}, "ground_state": {"method": "r²SCAN", "program": "dft", "energy_above_hull_meV_per_atom": 12, "magnetic_order": "ferromagnetic", "kind_of_order_is_decided_in_this_method": false}, "notes_on_the_results": {"notes": ["One atom of Ca took the place of one of Y or Si in a ferromagnetic supercell of 72 atoms that repeats every 10.7 Å, and the atoms were relaxed in the fixed cell. Each of six unlike sites was calculated.", "Its heat of solution on Y1 is −0.12 eV, counted from fcc Ca (space group Fm-3m), so dissolving it gives off heat. That is for the growth of the host that favours the solute most, with a chemical potential, counted from the element at 0 K, of −0.44 eV for Y, in equilibrium with solid Y₅Si₃ from the Materials Project and solid YSi from the Materials Project. The heat would be 0.01 eV on Y2, 0.24 eV on Y3, 2.59 eV on Si3, 2.77 eV on Si1 and 2.77 eV on Si2, in the growth that favours each. At saturation the heat on Y1 is 0.02 eV, with chemical potentials, counted from the elements at 0 K, of −0.13 eV for Ca and −0.44 eV for Y, in equilibrium with solid Y₅Si₃ from the Materials Project, solid YSi from the Materials Project and solid Ca₂Si from the Materials Project. With little or no cost even then, it may dissolve far beyond the dilute limit, or form a compound that isn't listed.", "With the Ca on Y1, relaxing moves the nearest atoms: 6 Si by 0.05 Å outwards on average; 6 Y by under 0.01 Å. The Ca ends 0.02 Å off the site, and as nearest neighbours has 6 Si at 2.96 to 3.34 Å and 8 Y at 3.41 to 3.55 Å. By the cell's stress and the host's bulk modulus, each atom of Ca would swell the crystal by 0.8 Å³, or 3% of a mean atom's volume. The Ca has next to no moment. It changes the crystal's net moment by −1.86 μB.", "On Y2 the Ca would change the volume by +3.8 Å³, and has 6 Si at 3.06 to 3.23 Å and 2 Y at 3.52 to 3.58 Å. On Y3 it would change the volume by +2.5 Å³, and has 6 Si at 2.90 to 3.06 Å and 2 Y at 3.41 Å. On Si3 it would change the volume by +14.6 Å³, ends 0.82 Å off the site, and has 1 Si at 2.87 Å and 6 Y at 2.91 to 3.43 Å. On Si1 it would change the volume by +18.3 Å³, and has 1 Si at 2.71 Å and 7 Y at 2.87 to 3.25 Å.", "No site between the atoms was calculated. Each cell was relaxed again after the Ca had been pushed 0.3 Å off its place, so that no symmetry could hold it. That gained no more than 0.02 eV. A lower form may still have been missed. Zero-point motion and the entropy of vibrations are left out.", "The remaining notes are on the crystal's structure and ground state.", "The magnetic order is undecided, since the lowest states are too close to rank with confidence. DFT often gives a metal weak moments that the real one lacks, so this one's may not be real."]}, "run_times": {"this_property": ["Choice of a supercell: 2 s on 16 vCPUs (AMD EPYC).", "r²SCAN single point (36 atoms, 216 k-points, spin-polarised): 2.5 min on 16 vCPUs (AMD EPYC).", "r²SCAN single point, 8 runs (spin-polarised): from 1.9 min (36 atoms, 216 k-points) to 22 min (72 atoms, 108 k-points) on 16 vCPUs (AMD EPYC), summing to 92 min.", "r²SCAN relaxation in a fixed cell, 18 runs (72 atoms, 16 k-points, spin-polarised): from 2.7 min (5 steps) to 13 min (9 steps) on 16 vCPUs (AMD EPYC), summing to 97 min.", "Together these used 51 vCPU-hours.", "Its runs, timed or not, include those on the perfect crystal, but not any shared ones behind its elements' energies and its competing phases."]}}